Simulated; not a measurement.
{"molecule": "ReBr4", "what": "How rhenium tetrabromide ionises, takes up an electron and breaks into ions, in the gas", "formula": "Br4Re", "about": "Each species is calculated as one molecule in vacuum, in its lowest form found. Molecules are chosen to fill series, and some have never been made.", "series": ["The ions of MBr4, in the gas", "The ions of ReX4, in the gas", "The ions of ReBrₙ, in the gas", "Ions by the loss of Br from MBr4, in the gas", "Ions by the loss of X from ReX4, in the gas", "Ions by the loss of Br from ReBrₙ, in the gas"], "method": {"program": "PySCF 2.15.1, with density fitting. Our own code converges most of its orbitals, by direct minimisation, moves the atoms, and does some of its sums in a faster order.", "structures": "Relaxed in ωB97X-D3(BJ) and def2-TZVP (def2-SVP on C and H past 12 atoms), with core potentials beyond Kr, and with diffuse s and p functions for an anion. Differences of its forces gave the harmonic vibrations. Hirshfeld's charges and spins rest on spherical, spin-restricted Hartree–Fock atoms in their ground configurations, with fractional fillings.", "search": "A neutral's shapes, conformers and spins were searched with the learned potential OrbMol-v2, and then with DFT. Each ion was relaxed in its likely spins, first in def2-SVP, from the neutral's structure, from forms that the potential proposed and, with up to 8 atoms, from stretched and bent ones. It's the lowest form that any start reached, even if its bonds changed. Other isomers weren't searched for, and may lie lower.", "energies": "Differences of single points on those structures, with all electrons and scalar relativity (X2C), in x2c-TZVPPall with diffuse s, p and d functions (on H, x2c-TZVPall with a diffuse s). Each electronic state is the lowest found in ωB97X-D3(BJ), and the other methods start from it. Open shells are unrestricted, and so is a singlet where that was found to lower it. The main method is ωB97M-V, whose VV10 term is added after convergence, and B2GP-PLYP is a double hybrid. Each species has the spin that is lowest in ωB97M-V, unless all three other functionals put another lower. PBE0, and r²SCAN more so, tend to spread a hole or an extra electron too widely, which makes such ions too stable. An anion counts only if it holds its electron, in ωB97M-V and at its own structure, since the energy of one that doesn't depends on the basis.", "CCSD(T)": "On BHandHLYP's determinant of the same state, in x2c-QZVPPall with diffuse s to f functions (on H, x2c-TZVPPall with diffuse s and p). The empty orbitals are cut to the natural ones with fillings over about 10⁻⁴, and MP2 adds the rest. The valence is correlated, with the outer core of groups 1 to 12 and the filled d shell of groups 13 and 14. It isn't extrapolated to a complete basis.", "shared_terms": "Every method's value includes the same spin–orbit shift, from two-component X2C with Boettger's screening, in a split-valence basis, with 30% exact and 70% non-collinear Slater exchange, whose spin part is scaled where a transition metal's spin would otherwise change. In tests that scaling itself lowered a state by up to 0.14 eV (2% of an ionisation energy), and which states had it isn't recorded. The shift can also miss much of a degenerate level's lowering, which matters most in small radicals of heavy metals. Adiabatic values and thresholds are for 0 K, with the same unscaled zero-point energies. Vertical ones have none. An affinity is positive where the anion lies below the neutral.", "neutrals_whose_search_was_refined_in_PBE0-D3(BJ)_in_dft": ["ReBr4", "ReBr3"]}, "checks_against_measurements": ["On 24 measured vertical ionisation energies of transition metals' compounds (d⁰ and d¹⁰ halides and oxides, metallocenes and two carbonyls), ωB97M-V is off by a mean of 0.22 eV (2.3%), which passes the limit of 5% that was set beforehand, as do its trends. It had no case like this one, so this counts as unchecked.", "On 23 measured adiabatic ionisation energies of transition metals' compounds (small oxides, carbonyls, Cp compounds and three monofluorides), ωB97M-V is off by a mean of 0.22 eV (2.9%), which passes the limit of 5% that was set beforehand, as do its trends. It had no case like this one, so this counts as unchecked.", "On 36 measured adiabatic electron affinities of transition metals' compounds (mostly oxides and carbonyls, with only two halides), ωB97M-V is off by a mean of 0.20 eV (9.8%), which passes the limit of 12% that was set beforehand, as do its trends. It had no case like this one, so this counts as unchecked.", "On 14 measured vertical detachment energies (two thirds of them of metal halides' closed-shell anions), ωB97M-V is off by a mean of 0.13 eV (2.7%), but that is too few to judge. It gave no value for 1 more. Its mean signed error is -2.0%, and its largest is 0.22 eV. Its differences between related molecules are 17% off, and 5 of the 5 that are clearly not zero have the right sign. The other methods' mean errors are PBE0-D3(BJ) 11.1% on 14, r²SCAN-D4 15.0% on 14, B2GP-PLYP-D3(BJ) 5.4% on 14, CCSD(T) 1.2% on 14.", "On 16 measured thresholds of dissociative ionisation (of halomethanes, three hydrides and three carbonyls), ωB97M-V is off by a mean of 0.25 eV (2.1%), which passes the limit of 3% that was set beforehand, as do its trends. It had no case like this one, so this counts as unchecked.", "Vertical affinities and the other thresholds have no check of their own."], "check_of_the_search": "120 of these molecules, of up to 25 atoms, were drawn at random and calculated again from other starts, with twice the search. Of 63 main-group ones, 59 kept their ionisation energies and adiabatic affinity within 0.05 eV (about 0.5% of an ionisation energy), and in 1 a value changed by over 0.2 eV or only one search found the ion. Of 57 with a transition metal, 54 kept their ionisation energies and adiabatic affinity within 0.05 eV (about 0.5% of an ionisation energy), and in none a value changed by over 0.2 eV or only one search found the ion.", "check_in_a_second_code": "Psi4 1.11 repeated ωB97M-V's single points for 56 small molecules drawn at random, from its own first guess and with no search for the electronic state. Of 99 adiabatic ionisation energies and affinities, 88 agree within 0.02 eV (about 0.2% of an ionisation energy, or 1% of an affinity), and 9 differ by over 0.1 eV. In 8 of those Psi4's total energies are the higher, as they would be if it stopped in a higher state. The median difference is 0.3 meV. ", "doubts": ["Some of these results are doubtful; see the notes after them."], "ionisation": {"vertical_ionisation_energy": {"eV": {"ωB97M-V": 8.5, "PBE0-D3(BJ)": 8.22, "r²SCAN-D4": 7.95, "B2GP-PLYP-D3(BJ)": 7.99, "CCSD(T)": 8.23}, "agreement": "They agree on its sign, and span 0.55 eV (6% of ωB97M-V's).", "of_which_eV": {"spin–orbit": 0.01}}, "adiabatic_ionisation_energy": {"eV": {"ωB97M-V": 8.02, "PBE0-D3(BJ)": 7.76, "r²SCAN-D4": 7.55, "B2GP-PLYP-D3(BJ)": 7.58, "CCSD(T)": 7.86}, "agreement": "They agree on its sign, and span 0.47 eV (6% of ωB97M-V's).", "of_which_eV": {"zero-point": 0.01, "spin–orbit": 0.03}}, "the_ion's_relaxation_from_the_neutral's_structure_in_ωB97M-V_eV": -0.51, "the_orbital_that_is_emptied_in_ωB97M-V": {"percent_on": {"Re 5d": 55, "Br 4p": 41}, "rms_radius_Å": 1.9, "without_that_electron_it_is_a": "triplet"}}, "attachment": {"vertical_electron_affinity": {"eV": {"ωB97M-V": 2.93, "PBE0-D3(BJ)": 2.65, "r²SCAN-D4": 2.41, "B2GP-PLYP-D3(BJ)": 2.66, "CCSD(T)": 2.77}, "agreement": "They agree on its sign, and span 0.52 eV (18% of ωB97M-V's).", "of_which_eV": {"spin–orbit": 0.3}}, "adiabatic_electron_affinity": {"eV": {"ωB97M-V": 3.67, "PBE0-D3(BJ)": 3.41, "r²SCAN-D4": 3.22, "B2GP-PLYP-D3(BJ)": 3.31, "CCSD(T)": 3.61}, "agreement": "They agree on its sign, and span 0.45 eV (12% of ωB97M-V's).", "of_which_eV": {"zero-point": 0.01, "spin–orbit": -0.07}}, "anion's_vertical_detachment_energy": {"eV": {"ωB97M-V": 4.53, "PBE0-D3(BJ)": 4.17, "r²SCAN-D4": 3.9, "B2GP-PLYP-D3(BJ)": 4.13, "CCSD(T)": 4.36}, "agreement": "They agree on its sign, and span 0.63 eV (14% of ωB97M-V's).", "of_which_eV": {"spin–orbit": -0.15}}, "the_ion's_relaxation_from_the_neutral's_structure_in_ωB97M-V_eV": -1.1, "the_extra_electron's_orbital_in_the_relaxed_anion_in_ωB97M-V": {"percent_on": {"Re 5d": 60, "Br 4p": 39}, "rms_radius_Å": 2.0, "without_that_electron_it_is_a": "quartet"}}, "breaking": {"a_threshold_is": "The least energy that an electron has to bring, for two parts at rest in their lowest forms. An ion can appear later than that, since no barrier or rate of breaking is calculated, and attachment happens only at the molecule's resonances, which aren't calculated either. A negative threshold means that the step gives out energy. To break a bond into neutrals or an ion pair, an electron usually has to excite the molecule first, which can take several eV more than the energy given. Only the breaks that are listed were calculated, and another, such as one within a ligand or the loss of H2 or HX, may need less.", "breaks": [{"parts": [{"species": "ReBr3", "name": "rhenium tribromide", "spins": {"ReBr3": "quintet", "ReBr3⁺": "quartet", "ReBr3⁻": "sextet"}, "in_ωB97M-V_eV": {"adiabatic ionisation energy": 8.11, "adiabatic electron affinity": 2.7}}, {"species": "Br", "name": "bromine atom", "spins": {"Br": "doublet", "Br⁺": "triplet", "Br⁻": "singlet"}, "in_ωB97M-V_eV": {"adiabatic ionisation energy": 11.71, "adiabatic electron affinity": 3.23}}], "thresholds": [{"bond dissociation energy at 0 K": "ReBr4 → ReBr3 + Br", "eV": {"ωB97M-V": 2.54, "PBE0-D3(BJ)": 2.76, "r²SCAN-D4": 2.94, "B2GP-PLYP-D3(BJ)": 2.91, "CCSD(T)": 2.59}, "agreement": "They agree on its sign, and span 0.40 eV (16% of ωB97M-V's).", "of_which_eV": {"zero-point": -0.03, "spin–orbit": -0.09}}, {"dissociative ionisation": "e⁻ + ReBr4 → ReBr3⁺ + Br + 2 e⁻", "eV": {"ωB97M-V": 10.66, "PBE0-D3(BJ)": 10.68, "r²SCAN-D4": 10.71, "B2GP-PLYP-D3(BJ)": 10.72, "CCSD(T)": 10.62}, "agreement": "They agree on its sign, and span 0.10 eV (1% of ωB97M-V's).", "of_which_eV": {"zero-point": -0.01, "spin–orbit": -0.11}, "dissociation_energy_of_ReBr4⁺_into_these_in_ωB97M-V_eV": 2.63}, {"dissociative ionisation": "e⁻ + ReBr4 → ReBr3 + Br⁺ + 2 e⁻", "eV": {"ωB97M-V": 14.25, "PBE0-D3(BJ)": 14.51, "r²SCAN-D4": 14.75, "B2GP-PLYP-D3(BJ)": 14.58, "CCSD(T)": 14.27}, "agreement": "They agree on its sign, and span 0.50 eV (4% of ωB97M-V's).", "of_which_eV": {"zero-point": -0.03, "spin–orbit": -0.14}, "dissociation_energy_of_ReBr4⁺_into_these_in_ωB97M-V_eV": 6.23}, {"dissociative attachment": "e⁻ + ReBr4 → ReBr3⁻ + Br", "eV": {"ωB97M-V": -0.16, "PBE0-D3(BJ)": 0.25, "r²SCAN-D4": 0.59, "B2GP-PLYP-D3(BJ)": 0.43, "CCSD(T)": -0.09}, "agreement": "They disagree on its sign, and span 0.75 eV (469% of ωB97M-V's).", "of_which_eV": {"zero-point": -0.05, "spin–orbit": -0.02}, "dissociation_energy_of_ReBr4⁻_into_these_in_ωB97M-V_eV": 3.51}, {"dissociative attachment": "e⁻ + ReBr4 → ReBr3 + Br⁻", "eV": {"ωB97M-V": -0.69, "PBE0-D3(BJ)": -0.51, "r²SCAN-D4": -0.39, "B2GP-PLYP-D3(BJ)": -0.32, "CCSD(T)": -0.67}, "agreement": "They agree on its sign, and span 0.37 eV (54% of ωB97M-V's).", "of_which_eV": {"zero-point": -0.03, "spin–orbit": 0.06}, "dissociation_energy_of_ReBr4⁻_into_these_in_ωB97M-V_eV": 2.98}, {"ion pair": "e⁻ + ReBr4 → ReBr3⁺ + Br⁻ + e⁻", "eV": {"ωB97M-V": 7.42, "PBE0-D3(BJ)": 7.42, "r²SCAN-D4": 7.38, "B2GP-PLYP-D3(BJ)": 7.49, "CCSD(T)": 7.36}, "agreement": "They agree on its sign, and span 0.13 eV (2% of ωB97M-V's).", "of_which_eV": {"zero-point": -0.01, "spin–orbit": 0.04}}]}], "notes": ["In ωB97M-V the lowest dissociative ionisation here is e⁻ + ReBr4 → ReBr3⁺ + Br + 2 e⁻, at 10.66 eV. It's the lowest in the other methods too.", "In ωB97M-V the lowest dissociative attachment here is e⁻ + ReBr4 → ReBr3 + Br⁻, at -0.69 eV. It's the lowest in the other methods too."]}, "structures": [{"species": "ReBr4", "spin": "quartet", "⟨S²⟩_in_ωB97M-V": 3.77, "spins_relaxed": ["doublet", "quartet"], "electronic_energies_of_other_low_spins_over_this_one_eV": {"doublet": {"ωB97M-V": 0.2, "PBE0-D3(BJ)": 0.23, "r²SCAN-D4": 0.23, "B2GP-PLYP-D3(BJ)": 0.14}}, "in_ωB97X-D3(BJ)": {"parts": [{"part": "Re", "count": 1, "Hirshfeld_charge_e": 0.32, "Hirshfeld_spin": 2.24}, {"part": "Br", "count": 4, "distances_Å": {"Re–Br": 2.365}, "Hirshfeld_charge_e": -0.08, "Hirshfeld_spin": 0.19}], "angles_degrees": {"Br–Re–Br": [94, 118]}, "zero_point_energy_eV": 0.089, "harmonic_wavenumbers_cm⁻¹": "32 34 45 89 104 260 279 279 314", "atoms_Å": "Re 0.000 0.000 0.000; Br 0.483 -2.147 -0.868; Br -2.250 0.492 0.539; Br 0.969 1.139 -1.833; Br 0.803 0.515 2.164"}}, {"species": "ReBr4⁺", "spin": "triplet", "⟨S²⟩_in_ωB97M-V": 2.01, "spins_relaxed": ["singlet", "triplet", "quintet"], "electronic_energies_of_other_low_spins_over_this_one_eV": {"singlet": {"ωB97M-V": 0.26, "PBE0-D3(BJ)": 0.27, "r²SCAN-D4": 0.3, "B2GP-PLYP-D3(BJ)": 0.23, "note": "This is a mixture of spins (⟨S²⟩ is 1.01 in ωB97M-V), so the pure singlet's gap may differ much. It's probably about twice as large."}}, "starts_relaxed": {"by the learned potential": 44, "by DFT": 17}, "in_ωB97X-D3(BJ)": {"parts": [{"part": "Re", "count": 1, "Hirshfeld_charge_e": 0.43, "Hirshfeld_spin": 1.32}, {"part": "Br", "count": 4, "distances_Å": {"Re–Br": 2.295}, "Hirshfeld_charge_e": 0.14, "Hirshfeld_spin": 0.17}], "angles_degrees": {"Br–Re–Br": [109, 110]}, "zero_point_energy_eV": 0.103, "harmonic_wavenumbers_cm⁻¹": "69 70 71 72 73 294 337 337 337", "atoms_Å": "Re 0.000 0.000 0.000; Br 0.336 -2.149 -0.733; Br -2.233 0.336 0.413; Br 0.714 1.470 -1.611; Br 1.192 0.348 1.930"}}, {"species": "ReBr4⁻", "spin": "quintet", "⟨S²⟩_in_ωB97M-V": 6.02, "spins_relaxed": ["singlet", "triplet", "quintet"], "starts_relaxed": {"by the learned potential": 60, "by DFT": 25}, "in_ωB97X-D3(BJ)": {"parts": [{"part": "Re", "count": 1, "Hirshfeld_charge_e": 0.24, "Hirshfeld_spin": 3.36}, {"part": "Br", "count": 4, "distances_Å": {"Re–Br": 2.469}, "Hirshfeld_charge_e": -0.31, "Hirshfeld_spin": 0.16}], "angles_degrees": {"Br–Re–Br": [92, 161]}, "zero_point_energy_eV": 0.082, "harmonic_wavenumbers_cm⁻¹": "24 78 94 94 98 205 224 254 254", "atoms_Å": "Re 0.000 0.000 0.000; Br 1.513 -1.880 -0.523; Br -2.061 1.285 0.444; Br 0.071 0.795 -2.336; Br 0.477 -0.197 2.414"}}], "notes_on_the_results": {"doubts": ["CCSD(T) is unsure, since its triples move it by 0.61 eV for e⁻ + ReBr4 → ReBr3⁻ + Br."]}, "run_times": ["ωB97X-D3(BJ) relaxations of a neutral species, with its vibrations, and its single points in four functionals and with spin–orbit coupling, and its ions at that structure, its Hartree–Fock orbitals and its dipole in small fields, in PySCF, 2 runs (4 to 5 atoms): 1,318 to 2,526 s each on 8 vCPUs (AMD EPYC, Intel Xeon).", "CCSD(T) in a quadruple-zeta basis, in PySCF, 12 runs (4 to 5 atoms): 545 to 5,059 s each on 16 vCPUs (AMD EPYC, Intel Xeon).", "search over the ions' shapes, conformers and spins, with the learned potential OrbMol-v2, 2 runs (4 to 5 atoms): 21 to 37 s each on 4 vCPUs (AMD EPYC).", "ωB97X-D3(BJ) relaxations of a cation, with its vibrations, and its single points in four functionals and with spin–orbit coupling, in PySCF, 2 runs (4 to 5 atoms): 1,724 to 3,087 s each on 8 vCPUs (AMD EPYC).", "ωB97X-D3(BJ) relaxations of an anion, with its vibrations, and its single points in four functionals and with spin–orbit coupling, in PySCF, 2 runs (4 to 5 atoms): 2,405 to 4,983 s each on 8 vCPUs (AMD EPYC).", "ωB97X-D3(BJ) relaxations of a neutral species, with its vibrations, and its single points in four functionals and with spin–orbit coupling, and its ions at that structure, its Hartree–Fock orbitals and its dipole in small fields, in PySCF (1 atoms): 18 s on 4 vCPUs (AMD EPYC).", "CCSD(T) in a quadruple-zeta basis, in PySCF, 3 runs (1 atoms): 13 to 16 s each on 4 vCPUs (AMD EPYC).", "ωB97X-D3(BJ) relaxations of a cation, with its vibrations, and its single points in four functionals and with spin–orbit coupling, in PySCF (1 atoms): 17 s on 4 vCPUs (AMD EPYC).", "ωB97X-D3(BJ) relaxations of an anion, with its vibrations, and its single points in four functionals and with spin–orbit coupling, in PySCF (1 atoms): 22 s on 4 vCPUs (AMD EPYC)."]}